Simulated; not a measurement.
{"formula": "NpH2Cl8", "space_group": "C2/m", "property": "refractive index and optical absorption", "method": {"name": "r²SCAN+rVV10 by independent particles, moved to HSE06's gap, without excitons, local fields, phonons or spin–orbit coupling", "program": "dft", "known_error": "We have no test on magnets, and in our tests on 54 other crystals with direct gaps over 1.2 eV, it missed the refractive index measured below the gap by 3% on average."}, "notes": ["In a magnet one shift for all transitions is crude, and those within an ion's own shell, which colour many such crystals, are missing. With Np, spin–orbit coupling could lower the edge by anything from almost nothing to about 1.2 eV, and no value from this spectrum is corrected for that. If p, d or f levels of Np form a band edge, spin–orbit coupling mixes them, which can brighten a weak or forbidden transition, though not one that parity forbids. r²SCAN+rVV10 misplaces the f levels of Np, so the transitions from or to them are unreliable.", "Spin–orbit coupling, which is left out, splits a partly filled f shell, and may change the gap and this spectrum markedly.", "The onsets share the error of HSE06's gap. We have no test on such magnets, and in our tests on four magnetic dioxides of actinides HSE06 missed the measured gap by 0.3 eV on average.", "Coordinates of k are in the reciprocal axes of the conventional cell.", "The remaining notes are on the crystal's structure and ground state.", "A partly filled 5f shell has several states in r²SCAN, and a calculation can end in one that is up to 0.1 eV per atom above the lowest, with another gap and another ranking of the magnetic orders.", "The ground state's moments on neptunium are the spins alone, without the orbital moments that spin–orbit coupling brings. The real moments on neptunium, and their order, may be quite different, or they may vanish.", "r²SCAN puts the filled 5f levels of neptunium too high and the empty ones too low, so the real gap may be much wider than r²SCAN's, as it was by 1.5 to 2 eV in our tests of three dioxides.", "With spin–orbit coupling a gap in r²SCAN+rVV10 is usually too narrow, so it needn't be nearer the real one than the gap without.", "r²SCAN+rVV10 can choose the wrong magnetic order, or give one to a crystal that really has none."], "caution": "The crystal's structure or ground state is in some doubt; see the notes after the results.", "structure": {"cell": {"a": 11.807, "b": 7.345, "c": 6.384, "beta": 89.13}, "sites": [["Np", "2a", 0, 0, 0], ["H", "4i", 0.2771, 0, 0.2837], ["Cl", "4i", 0.1239, 0, 0.6907], ["Cl", "4i", 0.3769, 0, 0.3616], ["Cl", "8j", 0.1188, 0.2351, 0.158]], "relaxed_in": "r²SCAN+rVV10", "starting_structure": "a calculated one from the Alexandria database"}, "values": {"refractive_index_at_long_wavelengths": 1.99, "electronic_permittivity": 3.96, "refractive_index_at_589_nm": 2.2, "refractive_index_at_589_nm_by_polarisation": {"along b": 2.16, "at 42° from a": 2.21, "at 43° from c": 2.24}, "birefringence_at_long_wavelengths": 0.047, "birefringence_at_589_nm": 0.073, "abbe_number": null, "onset_of_direct_absorption_at_1_per_μm_eV": 2.51, "onset_above_band_gap_eV": 0.15, "onset_of_direct_absorption_at_10_per_μm_eV": 2.71, "direct_absorption_at_589_nm_per_μm": 0, "efficiency_of_an_ideal_solar_cell_0.5_μm_thick_by_direct_absorption_percent": 11.7}, "ground_state": {"method": "r²SCAN+rVV10", "program": "dft", "energy_above_hull_meV_per_atom": 22, "magnetic_order": "ferromagnetic", "kind_of_order_is_decided_in_this_method": false}, "notes_on_the_results": {"notes": ["Every transition is moved up by 0.85 eV, which makes the least direct gap 2.42 eV, as in HSE06. The band gap in HSE06 is 2.36 eV, and without phonons nothing is absorbed between the two.", "The transition across r²SCAN+rVV10's least direct gap, at the zone-boundary point k = (0, 0, 0.5), is forbidden or nearly so: its Kane energy 2|p|²/m is under 0.01 eV. The first transition at that point whose mean Kane energy is 1 eV or more lies 2.95 eV higher.", "The polarisations' onsets lie close together: their spread, from where one reaches 1 per μm to where all do, is 0.06 eV.", "Up to 9 eV, the mean ε₂, smoothed by 0.1 eV, has 6 peaks, of which the lowest in energy and the most prominent are 4.5 at 3.0 eV, 4.3 at 5.5 eV, 2.2 at 6.4 eV and 2.8 at 8.4 eV.", "The mean index rises by 0.4528 from 656 to 486 nm, for an Abbe number of 2.7, which doesn't count, since the crystal absorbs at or near those wavelengths.", "Sunlight (AM1.5G) offers 8.1 mA/cm² above the band gap of 2.36 eV, of which a film 500 nm thick on a mirror, with no reflection at its front, absorbs 6.2 by direct transitions. With only the radiative loss of a perfect absorber with that gap, a film's efficiency would be 11.7%.", "The remaining notes are on the crystal's structure and ground state.", "The magnetic order is undecided, since the lowest states are too close to rank with confidence."]}, "run_times": {"this_property": ["HSE06 single point with band energies (11 atoms, 36 k-points, bands at 3 k-points, spin-polarised): 3.0 min on 16 vCPUs (Intel Xeon).", "PBEsol+U single point, 2 runs (11 atoms, 12 k-points, spin-polarised): 8 s each on 4 vCPUs (AMD EPYC).", "PBEsol+U search for the lowest filling of the orbitals (11 atoms, 12 k-points, spin-polarised, light settings): 51 s on 4 vCPUs (AMD EPYC).", "HSE06 single point (11 atoms, 36 k-points, spin-polarised): 2.2 min on 16 vCPUs (Intel Xeon).", "r²SCAN+rVV10 single point with independent-particle optics, 2 runs (11 atoms, 6×6×6 k-mesh, spin-polarised): 31 s (1 k-point for the optics, 32 empty bands) and 6.0 min (63 empty bands, k·p interpolation between the k-points) on 16 vCPUs.", "Together these used 3.2 vCPU-hours."]}}